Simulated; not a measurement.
{"formula": "PtIn3", "space_group": "Pnma", "property": "orbital make-up of the electronic states", "method": {"name": "r²SCAN, with Löwdin's projections of the states", "program": "our DFT code", "known_error": "In our tests on 61 crystals, our DFT code and VASP agreed within 0.05 eV on a centre and 1 point on a share nine times in ten, but another choice of orbitals often changes a share by 10 to 60% of itself, and typically moves a centre by 0.1 eV, or by 0.3 for an early metal's d and 0.7 for a metal's p."}, "notes": ["Our DFT code projects the states on free atoms' orbitals, made orthogonal by Löwdin's method, and our own script averages over energy, so counts and shares are approximate.", "A shell's centre is the mean energy of the middle 80% of its filled states, over all its element's atoms, and its marks are the means around their 10% and 90% points. Its count includes its share of the bonds, so a formally empty shell has one too.", "Energies are from the Fermi level, and states are counted down to −12 eV, or −17 for In 5s and In 5p. A shell may have gaps between its marks, so its centre is a mean and needn't be a level. Weight in a distant band can pull a mark far out, and the centre too.", "Densities of states are of both spins, and are converged to about 5%, except beside narrow peaks and in dips. Those at the Fermi level are averaged over about 0.1 eV, so beside a steep edge they take in its tail.", "The rest of the states lies in shells that aren't named, such as most elements' outer s, or in no orbital, as between the atoms. Most metals' empty p shells aren't projected on, so their neighbours' counts and shares take in part of that weight.", "These states are calculated without spin–orbit coupling, which would split In 5p and Pt 5d."], "structure": {"cell": {"a": 7.387, "b": 8.413, "c": 5.556}, "sites": [["Pt", "4c", 0.121, 0.25, 0.0559], ["In", "4c", 0.4981, 0.25, 0.9183], ["In", "8d", 0.1765, 0.5504, 0.8553]], "relaxed_in": "r²SCAN", "starting_structure": "a calculated one from the Alexandria database"}, "values": {"filled_shells": {"Pt 5d": {"electrons_per_atom": 9.0, "centre_eV": -3.89, "lower_mark_eV": -5.3, "upper_mark_eV": -2.3}, "In 5s": {"electrons_per_atom": 1.1, "centre_eV": -5.72, "lower_mark_eV": -9.2, "upper_mark_eV": -1.3}, "In 5p": {"electrons_per_atom": 1.9, "centre_eV": -3.98, "lower_mark_eV": -8.3, "upper_mark_eV": -0.8}}, "states_at_the_fermi_level_per_eV_per_atom": 0.28, "mean_states_per_eV_per_atom_in_ranges_from_the_fermi_level": {"−1.5 to 0 eV": 0.37, "−0.3 to 0 eV": 0.32, "0 to 0.3 eV": 0.28, "0 to 1.5 eV": 0.37}, "shares_at_the_fermi_level_percent": {"In 5p": 52, "In 5s": 23, "Pt 5d": 17, "the rest": 8}, "states_at_the_fermi_level_per_eV_per_atom_of_its_element": {"Pt 5d": 0.19, "In 5s": 0.085, "In 5p": 0.2}}, "ground_state": {"method": "r²SCAN", "program": "our DFT code", "energy_above_hull_meV_per_atom": 72, "magnetic_order": "none"}, "notes_on_the_results": {"notes": ["Within 1.5 eV of the Fermi level the density of states, per eV and atom and averaged over about 0.1 eV, is highest (0.49) at +1.25 eV. Within 1.5 eV of the Fermi level it is lowest (0.28) at +0.10 eV.", "The remaining notes are on the crystal's structure and ground state.", "Another structure of this formula, one from Alexandria in space group Cmcm, lies 20 meV per atom below the crystal."]}, "run_times": {"this_property": ["Our DFT code, r²SCAN single point with density of states (16 atoms, 175 k-points, 864-point k-mesh for the density of states): 81 s on 16 vCPUs (Intel Xeon)."]}}